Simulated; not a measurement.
{"formula": "Er2Sn2O7", "space_group": "Fd-3m", "property": "effective masses", "method": {"name": "r²SCAN without spin–orbit coupling or phonons, as the bare bands' conductivity masses, averaged over each edge's carriers at 300 K", "program": "Our DFT code and BoltzTraP2 26.3.1", "known_error": "We have no test with 4f electrons in the core, and in our tests against HSE06 with spin–orbit coupling, r²SCAN's mean masses were 8% off for the electrons of 12 semiconductors and 13% off for the holes of nine, which were mostly too light."}, "notes": ["The distance to the next band is the least at one k-point, among the states within 0.1 eV of the edge.", "Real 4f levels, which are left out, can lie within the gap, and then take the place of a band edge.", "The remaining notes are on the crystal's structure and ground state.", "Er is calculated as trivalent, with its 4f electrons held in the core, so their moment and levels are left out. Its PAW file is pslibrary's, regenerated with an added f projector that was set by agreement with VASP.", "The gap in r²SCAN is usually too narrow, but the 4f levels that are left out, above all Pr's and Tb's, can really lie inside a wide gap, and make the real one narrower still.", "The ground state's values with spin–orbit coupling are our DFT code's without it, plus the changes that VASP finds in r²SCAN, since our DFT code can't add it with our PAW files that hold 4f electrons in the core."], "values": {"electron_mass_mₑ": 0.36, "electron_density_of_states_mass_mₑ": 0.35, "effective_density_of_conduction_states_at_300_K_per_cm3": 5.2e+18, "conduction_bottom_at": "Γ", "distance_to_the_next_conduction_band_eV": 1.78, "hole_mass_mₑ": 1.8, "hole_density_of_states_mass_mₑ": 4.5, "effective_density_of_valence_states_at_300_K_per_cm3": 2.4e+20, "valence_top_at": "Γ", "distance_to_the_next_valence_band_eV": 0.0}, "structure": {"origin_choice": 2, "cell": {"a": 10.328}, "sites": [["Er", "16c", 0, 0, 0], ["Sn", "16d", 0.5, 0.5, 0.5], ["O", "8a", 0.125, 0.125, 0.125], ["O", "48f", 0.4105, 0.125, 0.125]], "relaxed_in": "r²SCAN", "starting_structure": "a calculated one from the Materials Project"}, "ground_state": {"method": "r²SCAN", "program": "our DFT code", "energy_above_hull_meV_per_atom": 0, "magnetic_order_without_4f_moments": "none"}, "notes_on_the_results": {"notes": ["Three bands meet at the valence top."]}, "run_times": {"this_property": ["Our DFT code, r²SCAN single point with band energies (22 atoms, 4×4×4 k-mesh, bands at 16 k-points): 14 s on 4 vCPUs (AMD EPYC).", "Our DFT code, r²SCAN single point with band energies, 5 runs (22 atoms, 4×4×4 k-mesh): from 10 s (bands at 74 k-points) to 22 s (bands at 320 k-points) on 16 vCPUs (AMD EPYC), summing to 73 s.", "BoltzTraP2, band interpolation and Boltzmann transport (22 atoms, 7 bands, 185 irreducible k-points): 10 s on 4 vCPUs (Intel Xeon).", "Together these used 21 vCPU-minutes."]}}